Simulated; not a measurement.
{"formula": "LaNiIrSnP", "space_group": "P4/nmm", "property": "optical response and colour of a metal", "method": {"name": "r²SCAN", "program": "dft", "known_error": "In our tests on 21 metals, its reflectance near 633 nm missed the measured one by 4 percentage points in the median, but by 19 to 28 in copper, TiN and AuAl₂, and in an earlier test by 38 in VN."}, "notes": ["The spectrum is that of independent particles, without local fields or spin–orbit coupling. The free electrons' damping isn't calculated, but taken as 0.1 eV. The transitions between bands are smeared by 0.1 eV, and their lifetimes, which would smooth peaks and dips, are left out.", "A reflectance is a flat surface's at normal incidence, and the colour is that of its mirror reflection in daylight. They and ε are means over polarisations. The film is free-standing and has that mean ε, and the sunlight is AM1.5G. The sphere is far smaller than the wavelength, and a value for a range is a mean over photon energy. The dip is the lowest clear local minimum from 390 to 750 nm, and its place is only rough.", "r²SCAN misplaces the f levels of La, so the transitions from or to them are unreliable.", "The lowest plasmon is taken as the first energy at which ε₁ rises through zero with an ε₂ under 2, or under 5 if that zero is sharp. The strongest peak of energy loss can lie far higher. Over 8 eV ε₁ often grazes zero, so the plasmon can be many eV wide, and another zero could have counted. Its energy hasn't been tested against measurement."], "structure": {"origin_choice": 2, "cell": {"a": 4.344, "c": 9.898}, "sites": [["La", "2c", 0.25, 0.25, 0.2735], ["Ni", "2c", 0.25, 0.25, 0.5838], ["Ir", "2a", 0.75, 0.25, 0], ["Sn", "2c", 0.25, 0.25, 0.8503], ["P", "2b", 0.75, 0.25, 0.5]], "relaxed_in": "r²SCAN", "starting_structure": "a calculated one from the Open Quantum Materials Database"}, "values": {"unscreened_plasma_energy_of_free_electrons_eV": 3.24, "least_unscreened_plasma_energy_over_polarisations_eV": 2.41, "polarisation_of_plasmon_and_onset": "across c", "lowest_plasmon_eV": 16.13, "interband_onset_eV": null, "reflectance_percent": {"450 nm": 47, "550 nm": 43, "633 nm": 49, "650 nm": 50}, "permittivity_at_633_nm": {"ε1": 0.51, "ε2": 16}, "dip_in_reflectance": {"wavelength_nm": 550, "reflectance_percent": 43}, "interband_ε2": {"0.5 eV": 23, "0.75 eV": 35, "1 eV": 35, "1.25 eV": 22, "1.5 eV": 23, "2 eV": 15, "3 eV": 14, "5 eV": 9.1}, "colour_CIELAB": {"L*": 73, "a*": 3, "b*": -3, "C*": 4}, "sunlight_absorbed_by_an_opaque_piece_percent": 48, "daylight_through_a_10_nm_film_percent": 30, "width_of_hyperbolic_range_eV": 0.0, "absorption_of_a_small_sphere_in_water_um2_per_um3": {"400 to 700 nm": 14, "700 to 1350 nm": 5.4}, "mean_interband_ε2_from_800_to_2500_nm": 28}, "ground_state": {"method": "r²SCAN", "program": "dft", "energy_above_hull_meV_per_atom": 80, "magnetic_order": "none"}, "notes_on_the_results": {"notes": ["The free electrons' plasma energy is 3.24 eV (3.6 across c and 2.4 along c). The plasmon is given for light polarised across c, where the crystal conducts best. That polarisation's ε₁ first rises through zero at 0.57 eV, but with an ε₂ of 24 that is too damped to count as a plasmon. The lowest zero that is sharp, or has little loss, is the plasmon at 16.13 eV.", "Up to 8 eV, the mean ε₂ of the transitions between bands has local peaks of 44 at 0.9 eV and 18 at 2.5 eV. For light polarised across c, the ε₂ of the transitions between bands is already over 1 at 0.3 eV, the lowest energy that is looked at, so no onset is given. A clear window, in which it stays under 1 just above the plasmon, is looked for only where the plasmon lies under 5 eV.", "At 633 nm, by axis, ε is −1.6 + 18i across c and 4.8 + 11i along c. Depending on the polarisation, it reflects 53% across c and 39% along c, a contrast of 15 points by the unrounded values.", "The absorption of a small sphere of it in water has no strong, clear peak between 0.5 and 5 eV, but rises to 54 μm² per μm³ by 5 eV. The sphere's plasmon needs ε₁ near −3.5 and a small ε₂.", "From 2.98 eV to 3.40 eV, ε₁ is negative for one polarisation and positive for another, and that is the widest of several such stretches. But to count as hyperbolic it has to be larger in size than ε₂ in both, and no such range is 0.05 eV wide. Within that stretch it comes nearest at 3.08 eV, where ε is −0.54 + 14i across c and 2.0 + 12i along c."]}, "run_times": {"this_property": ["r²SCAN single point with independent-particle optics (10 atoms, 294 k-points, 147-point k-mesh for the optics, 165 bands, k·p interpolation between the k-points): 1.7 min on 4 vCPUs (Intel Xeon)."]}}